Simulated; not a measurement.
{"formula": "SrGaF6", "space_group": "Fm-3m", "property": "optical response and colour of a metal", "method": {"name": "r²SCAN", "program": "dft", "known_error": "In our tests on 21 metals, its reflectance near 633 nm missed the measured one by 4 percentage points in the median, but by 19 to 28 in copper, TiN and AuAl₂, and in an earlier test by 38 in VN."}, "notes": ["The spectrum is that of independent particles, without local fields or spin–orbit coupling. The free electrons' damping isn't calculated, but taken as 0.1 eV. The transitions between bands are smeared by 0.1 eV, and their lifetimes, which would smooth peaks and dips, are left out.", "A reflectance is a flat surface's at normal incidence, and the colour is that of its mirror reflection in daylight. They and ε are means over polarisations. The film is free-standing and has that mean ε, and the sunlight is AM1.5G. The sphere is far smaller than the wavelength, and a value for a range is a mean over photon energy.", "These are the figures of the magnetic order that is given, and can change much with that order. The plasma energy and colour can be far off if the moments are false.", "The lowest plasmon is taken as the first energy at which ε₁ rises through zero with an ε₂ under 2, or under 5 if that zero is sharp. The strongest peak of energy loss can lie far higher.", "The remaining notes are on the crystal's structure and ground state.", "r²SCAN can give a metal moments that are too large, or that the real one lacks, and can choose the wrong order."], "caution": "The crystal's structure or ground state is in some doubt; see the notes after the results.", "values": {"unscreened_plasma_energy_of_free_electrons_eV": 0.89, "lowest_plasmon_eV": 1.06, "interband_onset_eV": null, "width_of_clear_window_above_plasmon_eV": 8.75, "reflectance_percent": {"450 nm": 2, "550 nm": 2, "633 nm": 1, "650 nm": 1}, "permittivity_at_633_nm": {"ε1": 1.5, "ε2": 0.01}, "interband_ε2": {"0.5 eV": 7.7, "0.75 eV": 1.1, "1 eV": 0.09, "1.25 eV": 0.0, "1.5 eV": 0.0, "2 eV": 0.0, "3 eV": 0.0, "5 eV": 0.0}, "colour_CIELAB": {"L*": 17, "a*": -18, "b*": 2, "C*": 18}, "sunlight_absorbed_by_an_opaque_piece_percent": 88, "daylight_through_a_10_nm_film_percent": 98, "absorption_of_a_small_sphere_in_water_um2_per_um3": {"400 to 700 nm": 2.6, "700 to 1350 nm": 0.6}, "mean_interband_ε2_from_800_to_2500_nm": 1.1}, "structure": {"cell": {"a": 8.581}, "sites": [["Sr", "4a", 0, 0, 0], ["Ga", "4b", 0.5, 0.5, 0.5], ["F", "24e", 0.281, 0, 0]], "relaxed_in": "r²SCAN", "starting_structure": "a calculated one from the Alexandria database"}, "ground_state": {"method": "r²SCAN", "program": "dft", "energy_above_hull_meV_per_atom": 187, "magnetic_order": "ferromagnetic", "kind_of_order_is_decided_in_this_method": false}, "notes_on_the_results": {"notes": ["The mean ε₁ first rises through zero at 0.34 eV, but with an ε₂ of 5.2 that is too damped to count as a plasmon. The lowest zero that is sharp, or has little loss, is the plasmon at 1.06 eV.", "Up to 8 eV, the mean ε₂ of the transitions between bands has local peaks of 7.8 at 0.5 eV and 0.83 at 2.6 eV. It is already over 1 at 0.3 eV, the lowest energy that is looked at, so no onset is given. But it falls under 1 higher up. Counting only energies below 5 eV, it stays there longest from 0.76 eV, and that stretch ends at 9.80 eV. It stays under 1 from the plasmon up to 9.80 eV, which is a clear window of 8.75 eV.", "Between 0.5 and 5 eV, a small sphere of it in water absorbs with its most prominent peak at 0.73 eV, where its cross-section for each volume is 43 μm² per μm³ and ε is −2.8 + 1.5i. The sphere's plasmon needs ε₁ near −3.5 and a small ε₂.", "The remaining notes are on the crystal's structure and ground state.", "The magnetic order is undecided, since the lowest states are too close to rank with confidence.", "The crystal's carriers and moments are those of holes in its anions' p bands. A functional without exact exchange spreads such holes too far, and so can a hybrid on the same symmetric structure. A real crystal would probably trap them, on single anions or in bonds between two, and not be a magnetic metal."]}, "run_times": {"this_property": ["r²SCAN single point with independent-particle optics (8 atoms, 8×8×8 k-mesh, 84 bands, k·p interpolation between the k-points, spin-polarised): 39 s on 4 vCPUs (AMD EPYC)."]}}